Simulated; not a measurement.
{"formula": "LaCrS3", "space_group": "Pnma", "property": "electronic permittivity and Born charges", "method": {"name": "HSE06 perturbation theory, with the ions held, on the structure from r²SCAN, in its magnetic order", "program": "dft", "known_error": "In our tests of HSE06 on 15 magnetic insulators, beside four in which it gave no value or didn't finish, the electronic permittivity was typically 6% from the measured one, and no crystal's mean error was much over 10%, except in two compounds of Eu, whose values were 20 and 51% too high."}, "notes": ["The structure's stability wasn't tested in HSE06.", "The remaining notes are on the crystal's structure and ground state.", "r²SCAN can choose the wrong magnetic order, or give one to a crystal that really has none."], "caution": "Some of these results are doubtful; see the notes after them.", "structure": {"cell": {"a": 7.837, "b": 3.817, "c": 13.259}, "sites": [["La", "4c", 0.088, 0.25, 0.1706], ["Cr", "4c", 0.3454, 0.25, 0.9475], ["S", "4c", 0.1981, 0.25, 0.7896], ["S", "4c", 0.3337, 0.25, 0.5043], ["S", "4c", 0.4833, 0.25, 0.1076]], "relaxed_in": "r²SCAN", "starting_structure": "a calculated one from the Materials Project"}, "values": {"electronic_permittivity": null, "refractive_index": null, "principal_refractive_indices": null, "birefringence": null, "reflectance_below_the_gap": null, "electronic_polarisability_Å3_per_formula_unit": null, "electronic_permittivity_tensor": null, "born_charges_e": null}, "ground_state": {"method": "r²SCAN", "program": "dft", "energy_above_hull_meV_per_atom": 0, "magnetic_order": "antiferromagnetic"}, "notes_on_the_results": {"notes": ["The numbers that follow are only as calculated, and are too unsure to count as results. The response to a field didn't converge with the k-points of our usual mesh, and a run on a finer one gave no result.", "Electronic permittivity ε∞, with the ions held: 8.07 along a, 8.98 along b and 7.88 along c, with a mean of 8.31. Well below the gap and above the vibrations, the mean gives a refractive index of 2.882, and the birefringence is 0.190.", "Born charges in e, as means over directions: La +4.36 (principal values +3.73, +4.51 and +4.85), Cr +2.51 (principal values +1.44, +2.39 and +3.70), S1 −2.43 (principal values −2.80, −2.32 and −2.18), S2 −2.40 (principal values −3.28, −2.43 and −1.48), S3 −2.04 (principal values −2.38, −1.97 and −1.78).", "Where the gap without exact exchange is narrow or closed, as it is here, HSE06's electronic permittivity can be far off.", "The remaining notes are on the crystal's structure and ground state.", "Without a U, the gap in r²SCAN of a compound with moments on an open d shell can be several times too narrow."]}, "run_times": {"this_property": ["HSE06 single point (20 atoms, 24 k-points, spin-polarised): 1.8 min on 16 vCPUs (AMD EPYC).", "HSE06 DFPT permittivity and Born charges with their ground state (20 atoms, 24 k-points, spin-polarised): 82 min on 32 vCPUs (Intel Xeon).", "PBEsol+U single point, 12 runs (20 atoms, spin-polarised): from 14 s (16 k-points, light settings) to 37 s (24 k-points) on 4 vCPUs (AMD EPYC), summing to 4.9 min.", "PBEsol+U single point (20 atoms, 120 k-points, spin-polarised): 29 s on 16 vCPUs (AMD EPYC).", "PBEsol+U search for the lowest filling of the orbitals, 2 runs (20 atoms, 8 k-points, spin-polarised, light settings): 13 to 27 s each on 4 vCPUs (AMD EPYC).", "PBEsol+U single point with band energies, 2 runs (20 atoms, 120 k-points, spin-polarised): 26 s (bands at 4 k-points) and 77 s (bands at 90 k-points) on 16 vCPUs (AMD EPYC).", "HSE06 DFPT permittivity and Born charges with their ground state, unfinished (20 atoms, 135 k-points, spin-polarised): 10 h on 32 vCPUs (AMD EPYC).", "Together these used 373 vCPU-hours."]}}